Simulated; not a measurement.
{"film": "amorphous In–Zn oxide (In:Zn = 1:5)", "defect": "one H in an oxygen vacancy", "method": "Plane-wave PAW DFT in VASP 6.6.1, with the potentials In_d, Ga_d_GW, Zn, O and H, at 450 eV, in a periodic amorphous cell of about 72 metal atoms, made self-consistent at the one k-point (¼, ¼, ¼). Each run begins with a rough one in PBEsol, which in a charged cell gives a BRMIX warning, as it starts from neutral atoms. Every run is a single point at a structure that r²SCAN relaxed in our DFT code, in a cell that a learned potential had quenched. A defect's structure is a minimum from a search about one site. It needn't be the lowest there, nor its charge the stable one. The cell has one defect for about 100 O, and a uniform background cancels any charge. Its O are matched to the perfect film's by the least movement, which also names any vacant site, and a distance from the defect is from the nearest of that site and its H. r²SCAN and LAK are meta-GGAs, and HSE06 is a screened hybrid. A shift is a core electron's binding energy, as XPS sees it, less its element's mean in the perfect cell. An initial-state shift has no hole, and is that of the depth of r²SCAN's 1s level, for the metals too. A shift with the hole comes from the cost in total energy of taking an electron from one atom's O 1s, In 3d, Ga 2p or Zn 2p shell and out of the cell, while the valence electrons relax, without spin, and the atoms and the other core electrons are held. That cost less the 1s level's depth is set against its mean over eight O, or two atoms of that metal, drawn at random from the perfect cell, and the difference is added to the initial-state shift. A defect's cell is aligned with the perfect one on the levels of the half of the atoms that lie furthest from the defect. The atoms described are any hydroxyl's O, the nearest metal to any H on metal and, where electrons are trapped, the nearby metal or pair of metals whose spheres gain most s electrons in r²SCAN. Beside an H, those must also match the metals that hold the electrons in our DFT code. If that leaves no O or no metal, the most changed one is added, which is that within 4 Å whose 1s level the defect moves most, up or down. In, Ga and Zn count as bonded to O within 2.65, 2.35 and 2.5 Å, and to H within 2.45, 2.2 and 2.25, and H to O within 1.3.", "film's_making": "The film is modelled by 6 cubic, periodic and stoichiometric cells of 150 atoms, with no surface and no hydrogen of their own. A learned potential cooled each from a melt, at 30 K/ps from 1,900 to 700 K, at no pressure. Most compositions were cooled more slowly, but those like this one then tend to crystallise. 2 more of this film's cells were dropped for beginning to crystallise. r²SCAN relaxed the cells to zero pressure, though a cube keeps a shear stress of about 1 GPa, and aged them: it put a vacancy (neutral, and +2) or a proton at each O, or a hydride beside each metal atom, relaxed, undid that and relaxed again, and kept any form that was over 0.04 eV lower with no O–O or metal–metal bond. A wider search can still find lower ones. A sputtered or ALD film isn't made so, and its structure may differ.", "known_errors": "An initial-state shift can have the wrong sign beside a defect: in our first 450 or so defects, r²SCAN's hole added 0.4 to 1.0 eV at a hydroxyl, and took 0.3 to 1.0 eV from a metal with trapped electrons, 0.2 ± 0.1 from a hydride's metal and 0.1 ± 0.2 from an O beside a vacancy. Beside a charged defect that was alone, with no free carriers, the shifts would be roughly 0.2 eV higher for each positive charge and lower for each negative one, which can be 100% of them, and that isn't added. The few drawn atoms leave the zero of the shifts with a hole unsure by about 0.04 eV, or 8% of a shift of 0.5 eV. In five defects' cells, a cutoff of 600 eV or four k-points moved r²SCAN's shifts by at most 0.01 eV, or 2% of their mean size. Between gases, such shifts were within about 5% of those of PySCF with all electrons, though each metal had only two or three gases. No larger cell was tried, and no second code has repeated a film.", "lab_check": "Against hydroxyls' measured O 1s shifts in eight crystalline hydroxides and oxyhydroxides, r²SCAN's were 14% (0.16 eV) off on average, mostly too small, which passes our bar of 25%. LAK's and HSE06's were 12% off. In amorphous InGaZnO₄, ZnGa₂O₄ and ZnAl₂O₄, seven separations of O 1s from a metal's line, less the same in that metal's own oxide, were 92% (0.23 eV) off in r²SCAN, which misses that bar, though the sources themselves scatter by 0.1 to 0.3 eV. The shifts of metal–metal bonds in GaSe and InSe had the right sign and were 33% too small, but are too few for a test. No shift at a vacancy or a hydride was checked.", "series": "XPS shifts: single H atoms in oxygen vacancies in amorphous In–Zn oxide (In:Zn = 1:5)", "cell": {"name": "cell 5, site 98", "atoms_with_no_defect": "In12 Zn60 O78", "side_Å": 12.18, "film's_density_g/cm³": 5.92}, "charge": "−1", "hydrogen_is": "H on metal", "metals_about_the_vacant_site_in_the_perfect_film": "Zn4", "atoms_within_4_Å_of_the_defect_or_described_below,_by_their_numbers_in_this_cell,_xyz_in_Å": "the vacant site: 0.90 0.40 -0.80; H 149: 0.00 0.00 0.00; Zn 47: 0.25 1.64 0.21; Zn 69: 0.36 -1.62 -0.37; Zn 52: 2.70 0.66 -1.06; Zn 61: 0.66 1.46 -2.32; O 144: 2.55 -1.47 -0.60; O 139: -1.67 -1.93 -0.45; O 129: -1.52 1.76 1.17; Zn 28: -2.08 -0.34 -1.58; O 73: 0.62 -2.34 1.49; O 100: -0.13 3.02 -1.30; O 83: -0.97 0.54 -3.04; O 135: 0.49 -2.06 -2.60; O 89: 1.52 2.49 1.50; Zn 71: -1.74 0.55 2.64; O 79: 3.36 -0.01 -2.92; Zn 31: 0.95 -1.09 3.03; Zn 59: -2.43 -2.12 1.37; In 4: 2.58 -2.07 -2.73; O 113: 0.01 0.51 3.54; O 124: 4.27 1.32 0.00; O 143: -3.04 1.48 -1.26; O 130: 2.69 -0.74 2.30; Zn 67: -0.31 -1.08 -4.07; Zn 56: 2.64 -2.42 1.28; O 91: 1.34 2.47 -3.99; Zn 20: 3.49 2.28 1.49; Zn 49: -1.94 2.83 -2.13", "about_this_form": ["In r²SCAN this form's highest filled level lies over the conduction edge or within 0.3 eV of it, so in a larger cell the band may take its electrons.", "Its H is bonded as at charge +1, and metals nearby trap the two further electrons. Except in Ga-rich films with no In, such forms nearly always lie over their site's form at +1 in HSE06, even with the Fermi level at the conduction edge."], "atoms": [{"line": "O 1s of atom 129", "is": "the most changed O within 4 Å", "neighbours_(and_how_many_O_each_metal_has)": "Zn at 1.91 Å (4 O), Zn at 1.96 Å (4 O), Zn at 2.02 Å (4 O), Zn at 2.02 Å (3 O)", "from_the_defect_Å": 2.6, "in_the_perfect_film": "Zn at 1.93 Å (4 O), Zn at 1.95 Å (4 O), Zn at 2.00 Å (4 O), Zn at 2.04 Å (4 O)", "moved_from_there_Å": 0.05, "initial-state_shift_in_r²SCAN_eV": -0.13, "of_which_the_change_from_the_perfect_film_eV": -0.29, "shift_with_the_hole_eV": {"r²SCAN": -0.12, "LAK": -0.16, "HSE06": -0.15}}, {"line": "Zn 2p of atom 47", "is": "the nearest metal to an H on metal", "neighbours": "O at 2.00, 2.02 and 2.08 Å; H at 1.67 Å; nearest metal Zn at 2.58 Å", "from_the_defect_Å": 1.67, "in_the_perfect_film": "O at 1.94, 1.95, 1.97 and 2.07 Å; nearest metal Zn at 2.76 Å", "moved_from_there_Å": 0.24, "initial-state_shift_in_r²SCAN_eV": 0.55, "of_which_the_change_from_the_perfect_film_eV": 0.59, "shift_with_the_hole_eV": {"r²SCAN": -0.06, "LAK": -0.14, "HSE06": -0.13}}, {"line": "Zn 2p of atom 61", "is": "a metal with a share of the trapped electrons", "neighbours": "O at 2.00, 2.03 and 2.06 Å; nearest metal Zn at 2.53 Å", "from_the_defect_Å": 1.88, "in_the_perfect_film": "O at 1.92, 1.96, 1.99 and 2.04 Å; nearest metal Zn at 2.76 Å", "moved_from_there_Å": 0.29, "s_electrons_gained_in_r²SCAN": 0.08, "initial-state_shift_in_r²SCAN_eV": 0.65, "of_which_the_change_from_the_perfect_film_eV": 0.39, "shift_with_the_hole_eV": {"r²SCAN": -0.25, "LAK": -0.32, "HSE06": -0.37}}, {"line": "Zn 2p of atom 52", "is": "a metal with a share of the trapped electrons", "neighbours": "O at 2.00, 2.08 and 2.18 Å; nearest metal Zn at 2.53 Å", "from_the_defect_Å": 1.83, "in_the_perfect_film": "O at 1.92, 1.96, 2.02 and 2.11 Å; nearest metal Zn at 3.01 Å", "moved_from_there_Å": 0.54, "s_electrons_gained_in_r²SCAN": 0.08, "initial-state_shift_in_r²SCAN_eV": 0.49, "of_which_the_change_from_the_perfect_film_eV": 0.39, "shift_with_the_hole_eV": {"r²SCAN": -0.32, "LAK": -0.38, "HSE06": -0.44}}], "other_atoms_within_4_Å": {"columns": "the atom (and its neighbours), its distance from the defect in Å, its initial-state shift in r²SCAN, and the change in that from the perfect film, in eV", "rows": ["Zn 69 (4 O and 1 H, was 5 O) 1.70 0.23 0.33", "O 144 (InZn4) 2.50 -0.15 0.08", "O 139 (Zn4) 2.59 0.10 -0.16", "Zn 28 (4 O) 2.64 0.07 0.03", "O 73 (Zn4) 2.84 -0.49 -0.05", "O 100 (InZn3, was In2Zn3) 2.86 -0.22 -0.26", "O 83 (Zn4) 2.92 0.12 -0.04", "O 135 (InZn3) 3.07 -0.04 0.05", "O 89 (Zn4) 3.17 0.32 0.01", "Zn 71 (4 O) 3.21 0.10 -0.02", "O 79 (In2Zn2) 3.27 0.06 -0.12", "Zn 31 (4 O) 3.36 -0.17 -0.05", "Zn 59 (4 O) 3.50 -0.14 -0.01", "In 4 (6 O) 3.55 -0.48 0.05", "O 113 (Zn4) 3.57 0.12 -0.04", "O 124 (Zn4) 3.58 -0.15 -0.15", "O 143 (Zn4) 3.61 -0.03 -0.14", "O 130 (InZn2) 3.62 -0.43 -0.13", "Zn 67 (4 O) 3.79 0.17 0.01", "Zn 56 (5 O) 3.80 -0.43 0.07", "O 91 (In2Zn2) 3.83 0.40 -0.25", "Zn 20 (4 O) 3.93 -0.20 0.02", "Zn 49 (4 O) 3.97 -0.25 -0.23"]}, "initial-state_shifts_in_r²SCAN_of_the_cell's_77_O": {"mean_change_from_the_perfect_film_of_the_14_within_4_Å_eV": -0.11, "greatest_eV": {"here": 0.87, "at_the_same_sites_in_the_perfect_film": 0.9}, "number_over_+0.8_eV": {"here": 1, "at_the_same_sites_in_the_perfect_film": 1}}, "rough_addition_to_the_shifts_beside_the_defect_if_it_were_alone,_with_no_background_or_free_carriers,_as_a_point_charge_in_the_film's_calculated_static_permittivity_eV": -0.23, "mean_seconds_for_one_hole_on_16_vCPUs,_with_the_last_two_starting_from_r²SCAN's_orbitals": {"the start in PBEsol": 198, "r²SCAN": 336, "LAK": 411, "HSE06": 2084}, "run_times": ["r²SCAN ground state, with core levels and field gradients, in VASP, 2 runs (150 atoms): 318 to 380 s each on 16 vCPUs (AMD EPYC, Intel Xeon).", "single points with a core hole in r²SCAN, then LAK, then HSE06, in VASP, 4 runs (150 atoms): 2,556 to 3,362 s each on 16 vCPUs (AMD EPYC).", "LAK ground state, with core levels and field gradients, in VASP (150 atoms): 600 s on 16 vCPUs (AMD EPYC).", "HSE06 ground state, with core levels and field gradients, in VASP (150 atoms): 2,761 s on 16 vCPUs (AMD EPYC)."]}